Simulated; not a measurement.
{"subject": "InGaZnO₄ with La on 25% of the In sites (3.1×10²¹ cm⁻³)", "series": ["Dopants on 25% of the In sites of InGaZnO₄ (3.1×10²¹ cm⁻³)", "La on In in InGaZnO₄"], "host": {"name": "InGaZnO₄", "space_group": "R3m", "conventional_vectors_ang": {"a": [-1.655, 2.867, 0.0], "b": [3.311, 0.0, 0.0], "c": [0.0, 0.0, -25.765]}, "about": "Its lattice was relaxed beforehand in our DFT code, with r²SCAN. It's a crystal with its Ga and Zn in separate layers. Real IGZO has those mixed, and in transistors is mostly amorphous.", "conduction_edge_at": "Γ", "valence_edge_at": "0.33 of the way from Γ to Z"}, "cell": {"about": "One neutral dopant in a periodic cell with the undoped lattice, so the dopants form an ordered array, all of them substitutional, with no pairs, clusters or compensating defects. It doesn't show whether so much can be dissolved, or how much of it would be active in a real sample. In particular, one neutral dopant can't form a negative DX centre by taking another's electron.", "formula": "Zn4In3Ga4O16La", "nearest_dopants_apart_ang": 6.6, "vectors_ang": [[-3.311, 5.734, 0.0], [6.621, 0.0, 0.0], [0.0, -3.823, -8.588]]}, "structure": {"method": "r²SCAN in VASP 6.6.1 (our patched build), on a k-mesh of 4×4×4, shifted off Γ, with our own optimiser. PBEsol first relaxed 6 starts with no symmetry in a cell of 63 atoms: the dopant on its site, with its neighbours moved out or in, with a bond broken in either of two ways, and shaken. r²SCAN then relaxed the lowest few there, each with the symmetry that it nearly had, and the best once more with no symmetry and a bond stretched. The lowest, and up to three others that might be lower at this concentration, were then relaxed in this cell. A form with less symmetry is taken only if it's lower by about 0.03 eV. In r²SCAN, a dopant whose valence differs from the replaced atom's began with a moment, and unless one is given lost it, or was lower without it. A hybrid's own relaxation, which wasn't run, might trap a carrier that this leaves free.", "site": "In site, beside 6 O", "point_group": "3m", "keeps_the_site's_symmetry": true, "dopant's_move_ang": 0.0, "bonds_ang": ["O 2.350", "O 2.350", "O 2.350", "O 2.366", "O 2.366", "O 2.366"], "the_replaced_atom's_bonds_ang": ["O 2.185", "O 2.185", "O 2.185", "O 2.191", "O 2.191", "O 2.191"], "atoms_near_the_dopant_ang": ["La 0.000 0.000 0.000", "O 0.000 -2.062 1.126", "O 1.786 1.031 1.126", "O -1.786 1.031 1.126", "O 1.805 -1.042 -1.121", "O -1.805 -1.042 -1.121", "O 0.000 2.084 -1.121", "O 0.000 0.000 -2.859"]}, "lattice_strain": {"method": "r²SCAN in VASP 6.6.1 (our patched build): the doped cell's stress, less the undoped cell's and corrected for the plane waves' cutoff and the forces left on its atoms, over the host's stiffness. This is the strain that would free the cell, to first order, averaged over the dopant's orientations. It includes the free carriers' own effect. The bands below are at the undoped lattice, and the gap's further change is the undoped host's under this strain, in r²SCAN.", "known_error": "Against measured lattices, for 17 dopants in Si, Ge, diamond, GaAs, GaSb and two oxides, the median error in the strain over the dopants' density was 0.25 Å³, or 9%, with every sign right, which passed our check. In those oxides, Nb's in SrTiO₃ was 1% too large, and Sn's in In₂O₃ 37% too small. It has no layered host.", "mean_linear_strain_percent": 1.117, "by_axis_percent": {"across c": 1.936, "along c": -0.521}, "linear_strain_over_the_dopants'_density_ang3": 3.64, "gap's_further_change_eV": -0.088}, "bands": {"method": "Each method is a self-consistent run in VASP 6.6.1 (our patched build) on the structure above, with a Gaussian smearing of 0.08 eV and no spin–orbit coupling. Our own script unfolds its orbitals by projecting them on the host's Bloch states. A doped cell's band edge is where most of the weight of the host's edge state has gone, so the dopant's own states may lie in the gap beyond it. Where the dopant splits degenerate states, an edge or valley is the mean of those that fold onto one k-point of the cell. Changes are from the same cell with no dopant, and an edge's own shift is against the mean potential at the cores of the host's atoms beyond the dopant's neighbours. A share on an atom is that of the weight within all the atoms' spheres. Carriers count as free where over half of their orbital (or 35%, if that gives a whole number of them) lies on the host's few states nearest the edge, or nearly all on its nearest dozen, and the edge itself holds some. Two filled orbitals that share one such state evenly count as one. The plane waves reach 430 eV, with the PAW files Ga_d_GW, In_d_GW, La_GW, O_GW and Zn_GW. The array folds host states near the conduction edge onto each other, and the dopant's self-consistent potential mixes them. The scattering potential is the root-mean-square matrix element between those that first become nearly level, about 2.69 eV from the edge and 1.12 Å⁻¹ apart, times the cell's volume. Where a second band is nearly level at the same wavevector, the mean includes the element with it too, which may be zero by symmetry. In the Born approximation the rate of scattering between them goes as its square. It isn't a mobility, and says nothing of scattering between other states. It's left out where the dopant mixes them strongly with further levels.", "known_error": "For 11 isovalent dopants in tetrahedral hosts and In₂O₃, HSE06's change of gap, with the lattice free, always had the measured sign, and a median error of 0.02 eV, or 18% (15 to 34% in the meta-GGAs). It missed our check on the differences between one host's dopants. In our tests on F in ZnO and Al in Si, a cutoff of 620 eV with finer grids moved the meta-GGAs' change of gap, Fermi level and mass by at most 1%. For Al in 54 atoms of Si, a finer k-mesh moved HSE06's by 3%, 1% and under 1%. The array's shape matters. For 147 dopants in two shapes of cell, scaled to one concentration, r²SCAN's change of gap differed by a median of 0.012 eV (28% of it), and for one in ten by over 0.04 eV, or more than its own size. ", "HSE06, a screened hybrid": {"k_mesh": "3×3×3, through Γ", "spin": "It was run without spin.", "outcome": "It gives no free carriers.", "undoped_gap_eV": 2.996, "gap_change_eV": 0.333, "conduction_edge": {"shift_eV": 0.325, "weight_kept_percent": 88, "on_the_dopant_percent": 0.7}, "valence_edge": {"shift_eV": -0.009, "weight_kept_percent": 94, "on_the_dopant_percent": 0.5}, "gap_between_the_cell's_filled_and_empty_bands_at_the_k_points_run_eV": 3.328, "conduction_band_at_the_level_that_one_electron_for_each_dopant_would_reach": {"slope_over_the_undoped_band's": 1.03, "at_each_pair_of_k_points": [1.03, 1.03], "with_only_the_seven_nearest_put_down_to_the_array": 1.01, "with_the_array's_own_slowing": 0.97, "weight_kept_percent": 89, "on_the_dopant_percent": 0.8, "mostly_in_its_shell": "s", "on_the_replaced_atom_when_undoped_percent": 5.7}, "scattering_potential_for_electrons_eV_ang3": 19.0}, "r²SCAN, a meta-GGA": {"k_mesh": "6×6×6, shifted off Γ", "spin": "It was run without spin.", "outcome": "It gives no free carriers.", "undoped_gap_eV": 1.748, "gap_change_eV": 0.326, "conduction_edge": {"shift_eV": 0.327, "weight_kept_percent": 86, "on_the_dopant_percent": 0.7}, "valence_edge": {"shift_eV": 0.001, "weight_kept_percent": 96, "on_the_dopant_percent": 0.4}, "gap_between_the_cell's_filled_and_empty_bands_at_the_k_points_run_eV": 2.073, "conduction_band_at_the_level_that_one_electron_for_each_dopant_would_reach": {"slope_over_the_undoped_band's": 1.03, "at_each_pair_of_k_points": [1.03, 1.03], "with_only_the_seven_nearest_put_down_to_the_array": 1.01, "with_the_array's_own_slowing": 0.97, "weight_kept_percent": 89, "on_the_dopant_percent": 0.9, "mostly_in_its_shell": "f", "on_the_replaced_atom_when_undoped_percent": 6.0}, "scattering_potential_for_electrons_eV_ang3": 19.0}, "TASK, a meta-GGA made for band gaps": {"k_mesh": "6×6×6, shifted off Γ", "spin": "It was run without spin.", "outcome": "It gives no free carriers.", "undoped_gap_eV": 2.669, "gap_change_eV": 0.321, "conduction_edge": {"shift_eV": 0.32, "weight_kept_percent": 87, "on_the_dopant_percent": 0.8}, "valence_edge": {"shift_eV": -0.002, "weight_kept_percent": 97, "on_the_dopant_percent": 0.3}, "gap_between_the_cell's_filled_and_empty_bands_at_the_k_points_run_eV": 2.989, "conduction_band_at_the_level_that_one_electron_for_each_dopant_would_reach": {"slope_over_the_undoped_band's": 1.04, "at_each_pair_of_k_points": [1.04, 1.04], "with_only_the_seven_nearest_put_down_to_the_array": 1.02, "with_the_array's_own_slowing": 0.96, "weight_kept_percent": 89, "on_the_dopant_percent": 0.9, "mostly_in_its_shell": "f", "on_the_replaced_atom_when_undoped_percent": 5.8}, "scattering_potential_for_electrons_eV_ang3": 30.0}, "LAK, a meta-GGA made for gaps and bonding": {"k_mesh": "6×6×6, shifted off Γ", "spin": "It was run without spin.", "outcome": "It gives no free carriers.", "undoped_gap_eV": 1.981, "gap_change_eV": 0.333, "conduction_edge": {"shift_eV": 0.334, "weight_kept_percent": 87, "on_the_dopant_percent": 0.7}, "valence_edge": {"shift_eV": 0.001, "weight_kept_percent": 96, "on_the_dopant_percent": 0.3}, "gap_between_the_cell's_filled_and_empty_bands_at_the_k_points_run_eV": 2.313, "conduction_band_at_the_level_that_one_electron_for_each_dopant_would_reach": {"slope_over_the_undoped_band's": 1.03, "at_each_pair_of_k_points": [1.03, 1.03], "with_only_the_seven_nearest_put_down_to_the_array": 1.01, "with_the_array's_own_slowing": 0.96, "weight_kept_percent": 89, "on_the_dopant_percent": 0.9, "mostly_in_its_shell": "p", "on_the_replaced_atom_when_undoped_percent": 5.9}, "scattering_potential_for_electrons_eV_ang3": 17.0}, "agreement": "The methods agree on the number of free carriers. At the undoped lattice the gap widens in HSE06, r²SCAN, TASK and LAK."}, "repeat_in_a_second_code": {"method": "This case was drawn to be run in PBEsol in both VASP and Quantum ESPRESSO 7.5 (PseudoDojo's norm-conserving potentials, at 90 Ry), on the same structure and k-points. That tests the programs and potentials, and not the functional or our unfolding, since both take VASP's weights. Nor are these strains predictions, as the atoms aren't at rest in PBEsol.", "gap_change_eV": {"VASP": 0.325, "Quantum ESPRESSO": 0.326, "difference_percent": 0}, "conduction_band's_slope_over_the_undoped_one's": {"VASP": 1.031, "Quantum ESPRESSO": 1.031, "difference_percent": 0}, "scattering_potential_for_electrons_eV_ang3": {"VASP": 18, "Quantum ESPRESSO": 18, "difference_percent": 0}, "linear_strain_over_the_dopants'_density_ang3": {"VASP": 3.18, "Quantum ESPRESSO": 3.13, "difference_percent": -2}}, "run_times": ["PBEsol bands of the doped cell in Quantum ESPRESSO (28 atoms): 309 s on 32 vCPUs (Intel Xeon).", "PBEsol bands of the undoped cell in Quantum ESPRESSO (28 atoms): 108 s on 32 vCPUs (Intel Xeon)."]}